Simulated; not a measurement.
{"formula": "AgFeBrCl3", "space_group": "P1", "property": "magnetic ordering temperature, exchange couplings and magnons", "method": {"name": "r²SCAN+U+rVV10 (U = 2.5 eV on Fe) fit to collinear orders' energies, with a classical Monte Carlo", "program": "The DFT code and UppASD 6.0.2", "known_error": "On oxides and fluorides with a U it was mostly too low, and came within a quarter of the measured ordering temperature for 7 of 9 in our first test but only 1 of 11 in a second, where it gave 0.1 to 2 times the measured one, and it was far too high for a ferromagnetic iodide."}, "notes": ["These values belong to the calculated collinear order, which may well not be the real one, and another order would have others.", "The couplings are from the energies of collinear orders, with the relaxed crystal held. 26 runs were made, in cells of up to 24 atoms. The k-meshes have 16 to 32 points.", "The model leaves out anisotropy, which can hold a collinear order against a small gain.", "The Curie–Weiss temperature is much rougher than an ordering temperature, and can have the wrong sign where couplings compete.", "A coupling's neighbours are the number of such pairs that an atom of its first site has, on average.", "With the same couplings, quantum spins S would have mean-field and Curie–Weiss temperatures (S + 1)/S times as large as these classical ones.", "With a U the couplings and magnons may still be too strong. Classical spins order too low, which can hide that in the temperature.", "The remaining notes are on the crystal's structure and ground state.", "In our tests on five chlorides and bromides, the gap in r²SCAN with a U was up to 1.5 eV too narrow.", "r²SCAN+U+rVV10 can choose the wrong magnetic order, or give one to a crystal that really has none."], "caution": "Some of these results are doubtful; see the notes after them.", "values": {"neel_temperature_K": null, "mean_field_temperature_K": null, "curie_weiss_temperature_K": -31, "model_keeps_the_order": false, "magnon_bandwidth_meV": null, "mean_spins_with_what_they_induce_μB": {"Fe": 5.0}, "chief_couplings": [{"pair": "Fe–Fe", "distance_Å": 5.57, "neighbours": 2, "spins": "parallel", "J_meV": -0.42}, {"pair": "Fe–Fe", "distance_Å": 5.57, "neighbours": 2, "spins": "opposed", "J_meV": -0.38}, {"pair": "Fe–Fe", "distance_Å": 6.54, "neighbours": 2, "spins": "parallel", "J_meV": -0.5}, {"pair": "Fe–Fe", "distance_Å": 6.61, "neighbours": 2, "spins": "opposed", "J_meV": -0.7}, {"pair": "Fe–Fe", "distance_Å": 6.65, "neighbours": 2, "spins": "opposed", "J_meV": -0.69}, {"pair": "Fe–Fe", "distance_Å": 6.67, "neighbours": 2, "spins": "parallel", "J_meV": -0.52}, {"pair": "Fe–Fe", "distance_Å": 7.74, "neighbours": 2, "spins": "opposed", "J_meV": -0.62}, {"pair": "Fe–Fe", "distance_Å": 8.02, "neighbours": 2, "spins": "opposed", "J_meV": -0.15}]}, "structure": {"cell": {"a": 5.576, "b": 5.566, "c": 6.545, "alpha": 113.77, "beta": 113.99, "gamma": 92.06}, "sites": [["Ag", "1a", 0, 0, 0], ["Fe", "1a", 0.7529, 0.2416, 0.5026], ["Br", "1a", 0.1546, 0.5872, 0.7472], ["Cl", "1a", 0.4348, 0.3815, 0.272], ["Cl", "1a", 0.6137, 0.1479, 0.7411], ["Cl", "1a", 0.8494, 0.8779, 0.2747]], "relaxed_in": "r²SCAN+U+rVV10 (U = 2.5 eV on Fe)", "starting_structure": "a calculated one from the Open Quantum Materials Database"}, "ground_state": {"method": "r²SCAN+U+rVV10", "program": "dft", "energy_above_hull_meV_per_atom": 59, "magnetic_order": "antiferromagnetic"}, "notes_on_the_results": {"notes": ["They are fitted to E = −Σ J e·e over pairs of unit vectors, so a positive J favours parallel spins. There are 8 couplings, out to 8.0 Å, which take in those of longer bonds. The fit misses the energies by 0.04 meV per spin, where those energies span 5.1 meV per spin.", "All of one atom's couplings add up to: Fe +2.17 meV. In such a sum each counts as positive where it favours this order. In the model, parallel spins lie 5.1 meV per spin above this order, with the structure held.", "Cooled in UppASD, the model ends in a spiral or canted state, 0.64 meV per spin below this order. That gain is 36.9% of the cooled state's energy. In that state the Fe–Fe pairs at 6.54 Å that are parallel in this order have a mean cosine of 0.00, and the Fe–Fe pairs at 6.67 Å that are parallel in this order have a mean cosine of −0.99.", "In a classical Monte Carlo (UppASD) the cooled state orders at 8.3 K, against 13 K in mean field. Since that state isn't the collinear order that was calculated, neither of its temperatures is given as a value."]}, "run_times": {"this_property": ["r²SCAN+U+rVV10 single point, 26 runs (spin-polarised): from 8 s (12 atoms, 32 k-points) to 45 s (24 atoms, 3×3×3 k-mesh) on 16 vCPUs, summing to 8.6 min.", "UppASD, classical Heisenberg Monte Carlo temperature scan with the model's ground state (2 spins and 16 couplings per cell, supercells of some thousands of spins): 42 s on 16 vCPUs (AMD EPYC).", "Together these used 2.5 vCPU-hours."]}}